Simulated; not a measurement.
{"formula": "Sc2O3", "space_group": "Ia-3", "property": "the electronic and static permittivities, Born charges and optical vibrations at Γ", "method": {"name": "the dielectric response, starting from the crystal as relaxed in HSE06+D3", "program": "our DFT code", "run_in": "HSE06+D3", "as_run": ["Our DFT code calculated the response to a field and the vibrations at Γ by perturbation theory in HSE06+D3, for the relaxed crystal. The force constants come from a coarser k-mesh than usual, and are corrected by the change that r²SCAN shows between the two."], "by_quantity": ["birefringence: HSE06+D3, of the electrons alone, at long wavelengths; in size", "refractive index: HSE06+D3, of the electrons alone, at long wavelengths"], "in_general": "Perturbation theory gives the electronic permittivity and, except in most magnets, the Born charges. Where it can't take the ground state's functional, another stands in. Harmonic vibrations give the ions' part. Against measurements, r²SCAN's electronic permittivity was typically 5% off (HSE06's 2%), at worst 31% high or 66% low, and the top frequency 3%. Across 120 crystals, r²SCAN's static permittivity was typically 4% off below 20, and 21% above. Our DFT code gives the electrons' response and force constants. A repeat uses VASP. Our own scripts take slopes where runs give only forces or Berry phases, impose symmetry and sum rules, find the modes, and apply Gonze and Lee's formulas."}, "notes": ["Our DFT code calculated the response to a field and the vibrations at Γ by perturbation theory in HSE06+D3, for the relaxed crystal. The force constants come from a coarser k-mesh than usual, and are corrected by the change that r²SCAN shows between the two."], "structure": {"cell": {"a": 9.749}, "sites": [["Sc", "8a", 0, 0, 0], ["Sc", "24d", 0.2859, 0, 0.25], ["O", "48e", 0.0955, 0.1416, 0.6311]], "relaxed_in": "HSE06+D3", "starting_structure": "a measured one from the Crystallography Open Database"}, "values": {"electronic_permittivity": 3.92, "static_permittivity": 13.8, "refractive_index": 1.981, "birefringence": 0, "lowest_optical_vibration_at_Γ_in_cm⁻¹": 167, "highest_vibration_at_Γ_without_the_longitudinal_shift_in_cm⁻¹": 694, "highest_vibration_at_Γ_with_the_longitudinal_shift_in_cm⁻¹": 750}, "notes_on_the_results": {"notes": ["Electronic permittivity ε∞, with the ions held: 3.92. Well below the gap and above the vibrations, the mean gives a refractive index of 1.981.", "Born charges in e, as means over directions: Sc1 +3.78 (principal values +2.89, +4.22 and +4.22), Sc2 +3.65 (principal values +3.30, +3.51 and +4.15), O −2.46 (principal values −2.93, −2.27 and −2.16).", "Static permittivity, with the ions free and the cell held: 13.8. Of the 9.92 that the ions add to the mean, 3.21 comes from the vibration at 425 cm⁻¹ (kinetic energy 72% O and 28% Sc), 2.62 from that at 373 cm⁻¹ (78% O and 22% Sc) and 1.47 from that at 349 cm⁻¹ (66% O and 34% Sc). The lowest vibration that adds 0.1 or more is at 262 cm⁻¹ (93% Sc), and adds 0.18. The polar vibrations' mean frequency, weighted by what each adds and taken over inverse squares, is 379 cm⁻¹.", "Optical vibrations at Γ, without the longitudinal shift, run from 167 to 694 cm⁻¹, and number 117. The lowest one's kinetic energy is 85% Sc and 15% O, and the highest one's 89% O and 11% Sc. With the field that a long polar wave brings, the highest frequency in any direction is 750 cm⁻¹, and that vibration's kinetic energy is 70% O and 30% Sc."]}, "run_times": {"this_calculation": ["Our DFT code, HSE06+D3 DFPT Γ-point phonons with their ground state (40 atoms, 2×2×2 k-mesh): 19 min on 16 vCPUs (AMD EPYC).", "Our DFT code, r²SCAN DFPT Γ-point phonons with their ground state, 2 runs (40 atoms): 2.7 min (2×2×2 k-mesh) and 4.5 min (3×3×3 k-mesh) on 16 vCPUs (AMD EPYC).", "Our DFT code, HSE06 single point (40 atoms, 2×2×2 k-mesh): 52 s on 16 vCPUs (AMD EPYC).", "Our DFT code, HSE06 DFPT permittivity and Born charges with their ground state (40 atoms, 2×2×2 k-mesh): 2.7 min on 16 vCPUs (AMD EPYC).", "Together these used 7.8 vCPU-hours."]}}